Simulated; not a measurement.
{"what": "The passage of one S atom through monolayer 1H-WSe₂ with no defect.", "series": ["Non-metal atoms through monolayer 1H-WSe₂ with no defect (the atom changes)", "S atoms through openings in monolayer 1H-WSe₂ (the opening changes)", "S atoms through sheets with no defect (the sheet changes)"], "method": "Plane-wave PAW DFT in VASP 6.6.1, with Gaussian smearing of 0.01 eV, and a correction of the energy for the cell's dipole. Structures, and every value that names no other method, are from r²SCAN+rVV10 on Γ alone, at its own lattice constant. Structures, paths and vibrations are on quicker settings (450 eV, coarser grids and softer datasets), and the values under energies are single points at 500 eV. At each minimum and top the next lower total moment was tried too. So was the next higher, if the free guest and the empty sheet have that much, if moments were opposed, or if the gap for turning a spin was under 1.2 eV. Where a low-lying state had two or more unpaired electrons on separate atoms, one start with those opposed was tried as well. The values of HSE06+D3(BJ), rev-vdW-DF2, RPBE+D3(0) are single points at those structures, from r²SCAN+rVV10's lowest spin state and any of another total within 0.4 eV, and not their own minima or saddles. D3 is added by the library dftd3, with no three-body term. Each value under energies includes the change that r²SCAN+rVV10 gave on a shifted 2×2 k-mesh. The periodic cell is neutral, with one guest, and the sheet free-standing, with no substrate or field. Spin is collinear, with no spin–orbit coupling. Energies are static, with no zero-point or thermal terms, except where they say so.", "search": "The learned potential PET-MAD-S 1.6 proposed the structures: it dropped the atom on up to ten spots of each face (or of one, where they're alike) and put it at 16 random places in the sheet, all within 2.5 Å of the cell's middle, and relaxed 4 ways through, of which 3 had their minima relaxed in DFT. The minima and tops given here were then relaxed in r²SCAN+rVV10, with every atom free and the cell fixed, by our own optimiser. A hop's images were roughly relaxed across it, each with a spring to its proposed place, and its saddle was then converged with no spring. A saddle's order was tested only in the guest's own vibrations. The atom was also dropped on any of the usual sites that those lacked in r²SCAN+rVV10 itself, and straight over the potential's best landing if that lay within the sheet and no other drop had reached it. The path is the lowest over all those hops, which may be joined through copies by symmetry. Hops that looked far lower than the highest weren't climbed. No path was tried on which the atom stays behind in place of one of the sheet's, or carries one away, so a lower route may exist.", "lab_check": "This kind missed its only measured barrier: r²SCAN+rVV10 gives 4.2 eV for H through flat graphene, four times the 1.0 eV that one lab infers for it (Sun et al., arXiv:1912.09220), perhaps of another process. H's binding to graphene is within 3% of a value inferred from its lifetime on graphite, and Si's bond in graphene's vacancy within 4% of its imaged length. Six of seven observed sites or moments are right. The exception is H on h-BN, which is seen on B in a thin film, and here rests unbonded. Nothing is checked for the chalcogenides, or for a barrier at a defect.", "known_errors": "The search can miss a lower path or minimum. Two random cases that were searched again, harder and from another seed, gave the same within 1 meV, which is too few to say how often. The cell's size is still untested for atoms. The other functionals are at the main one's lattice constant, so part of their spread is strain. In graphene and h-BN, RPBE gains about 0.8 eV for each Å by which the sheet's bonds lengthen in all, which can be most of a low barrier, and rev-vdW-DF2 a third of that. ", "definitions": "A minimum counts if the guest has pulled none of the sheet's atoms from its place, or else only where no other was found. A landing is the lowest such one that an atom dropped from that side relaxed into, which can lie within the sheet, or any lower one on the paths at over 2.2 Å from the middle on that side, if the way from there has the same top. A barrier is the path's top over that landing, so it leaves out the energy to get away again afterwards. The binding energy is the free atom's and the empty sheet's, less that of the deepest minimum that counts, which needn't lie on the path. A height is over the sheet's middle plane, as that lies about the atom.", "doubts": ["Some of these results are doubtful; see the notes after them."], "empty_sheet": {"cell": "W27Se54", "lattice_constant_A": 3.304, "faces_are_alike": true, "widest_straight_channel_radius_to_the_nuclei_A": 1.91, "cell_moment_muB": 0, "gap_between_the_cells_levels_at_Γ_eV": {"r²SCAN+rVV10": 1.68, "HSE06+D3(BJ)": 2.03}}, "free_atom_moment_muB": {"r²SCAN+rVV10": 2.0, "HSE06+D3(BJ)": 2.0, "rev-vdW-DF2": 2.0, "RPBE+D3(0)": 2.0}, "outcome": "A trap lies on the path, out of which the atom has to climb about 4.6 eV in r²SCAN+rVV10, more than the barrier from above. In r²SCAN+rVV10 the top lies 2.4 eV over the free atom, so a landed atom leaves the sheet more easily than it passes, unless leaving has as high a barrier, which wasn't calculated.", "energies": {"barrier_from_above_eV": {"r²SCAN+rVV10": 4.03, "HSE06+D3(BJ)": 4.23, "rev-vdW-DF2": 3.78, "RPBE+D3(0)": 3.87}, "binding_energy_eV": {"r²SCAN+rVV10": 1.62, "HSE06+D3(BJ)": 1.73, "rev-vdW-DF2": 1.79, "RPBE+D3(0)": 1.69}, "top_over_the_free_atom_eV": {"r²SCAN+rVV10": 2.41, "HSE06+D3(BJ)": 2.5, "rev-vdW-DF2": 1.99, "RPBE+D3(0)": 2.18}}, "agreement": {"barrier_from_above": "The 4 functionals span 0.45 eV (11% of r²SCAN+rVV10's value), and agree on the sign.", "binding_energy": "The 4 functionals span 0.17 eV (10% of r²SCAN+rVV10's value), and agree on the sign.", "top_over_the_free_atom": "The 4 functionals span 0.51 eV (21% of r²SCAN+rVV10's value), and agree on the sign."}, "the_guest's_vibrations_per_cm": {"about": "Harmonic, and negative where imaginary. The sheet is held still, so the top's lowest, which is taken as the one along the path, can be real. Those under about 100, or 200 for H, are within the noise.", "at_the_landing_from_above": [86, 92, 405], "at_the_top": [38, 479, 509]}, "what_zero_point_energy_would_add_to_the_barrier_eV": 0.03, "landing_from_above": {"height_A": 3.65, "nearest_neighbours_A": {"Se": [2.08]}, "moment_in_the_guest's_paw_sphere_muB": 0.0, "guest_bader_charge_e": -0.4, "largest_move_of_a_sheet_atom_A": 0.11, "cell_moment_muB": 0, "gap_between_the_cells_levels_at_Γ_eV": {"r²SCAN+rVV10": 1.64, "HSE06+D3(BJ)": 1.99}}, "top_of_the_path": {"height_A": -0.01, "nearest_neighbours_A": {"W": [2.26, 2.27, 2.27], "Se": [2.38, 2.39]}, "moment_in_the_guest's_paw_sphere_muB": 0.0, "guest_bader_charge_e": -0.69, "largest_move_of_a_sheet_atom_A": 0.81, "sheet_bonds_opened": ["Se–W from 2.53 to 3.27 Å", "Se–W from 2.53 to 3.27 Å", "Se–W from 2.53 to 3.88 Å", "Se–W from 2.53 to 3.87 Å"], "cell_moment_muB": 0, "gap_between_the_cells_levels_at_Γ_eV": {"r²SCAN+rVV10": 0.99, "HSE06+D3(BJ)": 1.3}, "energy_of_deforming_the_sheet_alone_eV": 7.33}, "lower_minimum_with_an_atom_of_the_sheet_out_of_its_place": {"under_the_deepest_that_counts_on_the_quicker_settings_eV": 0.69, "height_A": -1.44, "from_the_axis_A": 1.91, "nearest_neighbours_A": {"Se": [2.12], "W": [2.41, 2.41, 2.41]}, "sheet_bonds_opened": ["Se–W from 2.53 to 4.06 Å", "Se–W from 2.53 to 4.06 Å", "Se–W from 2.53 to 4.06 Å"]}, "path": {"about": "From above to below, in r²SCAN+rVV10 on the quicker settings and the coarser mesh. Energies count from the landing from above, and the images' include the smearing's entropy. Images are only roughly relaxed, on springs, and can lie a few per cent over a saddle. Of two humps in a hop that mirror each other only one was climbed.", "steps": [{"minimum_eV": 0.0, "height_A": 3.65, "nearest_neighbours_A": {"Se": [2.08]}}, {"hop": "not climbed, as it looked far lower than the highest"}, {"minimum_eV": 1.81, "height_A": 2.56, "nearest_neighbours_A": {"Se": [2.12], "W": [2.55]}}, {"hop": "climbed", "top_eV": 2.67, "images_height_A": [2.56, 2.39, 2.3, 2.02, 1.79, 1.73, 1.56, 1.44], "images_eV": [1.81, 2.07, 2.67, 2.05, 1.67, 1.53, -0.12, -0.68], "images_cell_moment_muB": [0.0, 0.0, 0.0, 0.0, 0.0, 0.0, 0.0, 0.0]}, {"minimum_eV": -0.68, "height_A": 1.44, "nearest_neighbours_A": {"Se": [2.12], "W": [2.41, 2.41, 2.41]}}, {"hop": "climbed", "top_eV": 3.95, "images_height_A": [1.44, 1.21, 1.09, 0.88, 0.62, -0.01, -0.59, -0.83, -1.04, -1.19, -1.44], "images_eV": [-0.68, 0.09, 2.15, 2.56, 2.69, 3.95, 2.74, 2.54, 2.17, 0.16, -0.69], "images_cell_moment_muB": [0.0, 0.0, 0.0, 0.0, 0.0, 0.0, 0.0, 0.0, 0.0, 0.0, 0.0]}, {"minimum_eV": -0.69, "height_A": -1.44, "nearest_neighbours_A": {"Se": [2.12], "W": [2.41, 2.41, 2.41]}}, {"hop": "a copy of another by symmetry", "top_eV": 2.67, "images_height_A": [-1.44, -1.56, -1.73, -1.79, -2.02, -2.3, -2.39, -2.56], "images_eV": [-0.68, -0.12, 1.53, 1.67, 2.05, 2.67, 2.07, 1.81], "images_cell_moment_muB": [0.0, 0.0, 0.0, 0.0, 0.0, 0.0, 0.0, 0.0]}, {"minimum_eV": 1.81, "height_A": -2.56, "nearest_neighbours_A": {"Se": [2.12], "W": [2.55]}}, {"hop": "not climbed, as it looked far lower than the highest"}, {"minimum_eV": 0.0, "height_A": -3.65, "nearest_neighbours_A": {"Se": [2.08]}}], "higher_paths_tops_eV": [3.98, 4.67]}, "structures": {"about": "Cartesian positions in Å, from r²SCAN+rVV10, of the guest and then of 24 of the sheet's atoms about its way.", "cell": [[14.869, 8.585, 0.0], [-14.869, 8.585, 0.0], [0.0, 0.0, 17.0]], "empty": ["W 3.30 1.91 0.00", "W 0.00 1.91 0.00", "Se 1.65 0.95 1.66", "Se 1.65 0.95 -1.66", "Se 0.00 3.82 1.66", "Se 0.00 3.82 -1.66", "W -3.30 -3.82 0.00", "Se -1.65 -4.77 1.66", "Se -1.65 -4.77 -1.66", "W 0.00 -3.82 0.00", "Se 1.65 -4.77 1.66", "Se 1.65 -4.77 -1.66", "W -1.65 -0.95 0.00", "Se 0.00 -1.91 1.66", "Se 0.00 -1.91 -1.66", "W 3.30 -3.82 0.00", "W 1.65 -0.95 0.00", "Se 3.30 -1.91 1.66", "Se 3.30 -1.91 -1.66", "Se -3.30 -1.91 1.66", "Se -3.30 -1.91 -1.66", "W -3.30 1.91 0.00", "Se -1.65 0.95 1.66", "Se -1.65 0.95 -1.66"], "landing_from_above": ["S 0.00 -1.91 3.64", "W 3.30 1.91 0.00", "W 0.00 1.90 0.00", "Se 1.66 0.96 1.67", "Se 1.66 0.97 -1.68", "Se 0.00 3.81 1.66", "Se 0.00 3.82 -1.66", "W -3.29 -3.81 0.00", "Se -1.65 -4.77 1.67", "Se -1.66 -4.78 -1.68", "W 0.00 -3.87 -0.01", "Se 1.65 -4.77 1.67", "Se 1.66 -4.78 -1.68", "W -1.70 -0.93 -0.01", "Se 0.00 -1.91 1.56", "Se 0.00 -1.91 -1.63", "W 3.29 -3.81 0.00", "W 1.70 -0.93 -0.01", "Se 3.31 -1.91 1.67", "Se 3.32 -1.91 -1.68", "Se -3.31 -1.91 1.67", "Se -3.32 -1.91 -1.68", "W -3.30 1.91 0.00", "Se -1.66 0.96 1.67", "Se -1.66 0.97 -1.68"], "top_of_the_path": ["S 0.00 -1.75 -0.01", "W 3.31 1.96 -0.12", "W 0.00 1.93 0.00", "Se 1.69 0.83 1.45", "Se 1.65 1.22 -1.89", "Se 0.04 3.85 1.65", "Se -0.04 3.85 -1.65", "W -3.29 -3.83 0.14", "Se -1.60 -4.85 1.73", "Se -1.70 -4.79 -1.62", "W 0.00 -4.00 0.00", "Se 1.70 -4.79 1.62", "Se 1.61 -4.86 -1.73", "W -1.99 -0.79 0.55", "Se -0.40 -1.76 2.35", "Se 0.40 -1.77 -2.36", "W 3.29 -3.84 -0.14", "W 1.98 -0.79 -0.55", "Se 3.24 -1.87 1.40", "Se 3.57 -2.01 -1.95", "Se -3.57 -2.01 1.95", "Se -3.24 -1.86 -1.40", "W -3.31 1.97 0.12", "Se -1.65 1.22 1.89", "Se -1.69 0.84 -1.46"]}, "notes_on_the_results": {"doubts": ["At the top of the path the guest has pulled one of the sheet's atoms from its place."]}, "run_times": ["r²SCAN+rVV10 relaxations of the perfect sheet's unit in VASP, at eight lattice constants (3 atoms): 619 s on 32 vCPUs (AMD EPYC).", "r²SCAN+rVV10 relaxation in VASP, with any trials of other spin states, 14 runs (81 to 82 atoms): 376 to 11,498 s each on 32 vCPUs (AMD EPYC, Intel Xeon).", "a search for resting places and paths, by the learned potential PET-MAD-S 1.6 (82 atoms): 1,768 s on 8 vCPUs (Intel Xeon).", "r²SCAN+rVV10 relaxation of one image across its path, in VASP, 42 runs (82 atoms): 1,500 to 11,081 s each on 16 vCPUs (AMD EPYC, Intel Xeon).", "r²SCAN+rVV10 search for a saddle in VASP, with the guest's vibrations and any trials of other spin states there, 9 runs (82 atoms): 2,731 to 5,904 s each on 32 vCPUs (AMD EPYC, Intel Xeon).", "single points in VASP, with any trials of other spin states, by r²SCAN+rVV10, rev-vdW-DF2, RPBE+D3(0), 4 runs (1 to 82 atoms): 1,037 to 6,659 s each on 16 vCPUs (AMD EPYC, Intel Xeon).", "single points in VASP, with any trials of other spin states, by r²SCAN+rVV10, HSE06+D3(BJ), 3 runs (81 to 82 atoms): 2,302 to 3,164 s each on 32 vCPUs (AMD EPYC).", "single points in VASP, with any trials of other spin states, by r²SCAN+rVV10 (81 atoms): 5,073 s on 16 vCPUs (AMD EPYC).", "the guest's vibrations by finite differences, in r²SCAN+rVV10, in VASP (82 atoms): 943 s on 16 vCPUs (AMD EPYC).", "single points of the free guest in VASP, with no result as it ran out of memory: 717 s on 8 vCPUs (Intel Xeon).", "single points in VASP, with any trials of other spin states, by r²SCAN+rVV10, HSE06+D3(BJ) (1 atoms): 791 s on 8 vCPUs (Intel Xeon).", "single points in VASP, with any trials of other spin states, by r²SCAN+rVV10 (1 atoms): 139 s on 8 vCPUs (AMD EPYC)."]}